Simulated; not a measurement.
{"material": "amorphous SiO₂/largely crystalline HfO₂ with an oxide layer of 50% Pm and 50% Zr, at 3.6×10¹⁴ cations/cm²", "family": "thinner and thicker dipole layers between amorphous silica and largely crystalline hafnia", "design": {"dopant": "Pm", "codopant": "Zr", "share": 50, "cations": 4}, "added_cations_1e14_per_cm2": {"Pm": 1.81, "Zr": 1.81}, "method": "Learned potentials made this structure. NEP89 quenched the two films, and PET-MAD relaxed them, and then, with every mass set to 25 u, melted the middle of the stack at 5000 K, held it at 3200 K for 4.5 ps, cooled it to 1400 K in 9 ps and then to 100 K, and relaxed it. r²SCAN in our DFT code at 500 eV (PAW, Γ point, dipole correction) then relaxed it for up to 12 steps, towards 0.12 eV/Å. Atoms tagged 0 stayed where the potentials put them, and those tagged 2 moved as one body. The undoped stacks' and crystalline oxides' values were calculated beforehand in our DFT code, with the same PAW files. A threshold shift is the vacuum step of a blank, which is the same stack with a layer of HfO₂, less this stack's. The learned potential is poor for open 4f shells, so it melted La in place of Pm, and only the DFT relaxation tells the two apart. There Pm is trivalent, with its 4f electrons held in the core, so their levels are left out of the gap. The blank's layer has as many cations as this one. What HSE06 adds to the blank is taken from a blank with eight. No cell was tested for whether bonds still join the silica to the hafnia.", "check_against_measurements": "At this dose the method failed its check. With La, Al and Y, mean shifts from the blank were 0.165 V off, where predicting no shift gives 0.166, though the three came out in the measured order. From the stack with no layer, which wasn't the check's zero, they were 0.05 V off. The measured values were interpolated or scaled from other doses, and the other elements and quantities are unchecked at this one. No measured shift was compared for Pm. No measured shift was compared for Zr.", "limits": "There is no silicon channel, gate metal or fixed charge, and the layer was put at the interface by hand. The potentials have no explicit long-range electrostatics. PET-MAD's energies favour large dipoles more than r²SCAN's do, so it probably exaggerates differences between layers. The slab's free faces can set its gap. The melt's height is fixed by an assumed volume for each oxide, which the added thickness mostly repeats.", "note": "This is one small glass. Its step scatters from glass to glass by 0.6 to 1.2 V, depending on the layer, so only the mean of many is a prediction. A state's shares are as our DFT code divides it among the atoms, and another division would give other shares.", "caution": "Some of these results are doubtful; see the notes after them.", "zero_of_the_shifts": "The blank only adds HfO₂ to HfO₂, which should shift nothing, yet its vacuum step lies 0.21 ± 0.05 V from that of the stack with no layer, for an unknown cause. So the zero of these shifts is unsure by about that much, and those from the blank were mostly more negative than the measured ones.", "threshold_shift_of_all_cells_V": {"mean": -0.258, "standard_error": 0.069, "cells": 127, "mean_from_the_stack_with_no_layer": -0.045}, "r2SCAN": {"vacuum_step_hafnia_less_silica_eV": -1.113, "slab_gap_eV": 4.003, "highest_filled_state_shares": {"O": 0.95, "Si": 0.0, "Hf": 0.04, "Pm": 0.0, "Zr": 0.0}, "lowest_empty_state_shares": {"O": 0.38, "Si": 0.0, "Hf": 0.55, "Pm": 0.03, "Zr": 0.05}, "threshold_shift_V": -0.559, "largest_force_left_eV_per_angstrom": 0.251, "dopants": {"Pm": {"effective_coordination_number": 5.18, "oxygen_bond_angstrom": 2.341, "share_of_its_oxygens_on_Si": 0.36, "share_of_its_oxygens_on_Hf": 0.73}, "Zr": {"effective_coordination_number": 4.3, "oxygen_bond_angstrom": 2.022, "share_of_its_oxygens_on_Si": 0.6, "share_of_its_oxygens_on_Hf": 0.5}}, "Si_O_Si_bridges": 40, "oxygens_on_one_Si": 16, "O_O_bonds": 0}, "structure_from_the_learned_potentials": {"cell_angstrom": [10.5, 10.5, 28.0], "elements": "O Si O O O O O O O O O O O Si Si Si O O Si Si O O O O Si Si O Si Si O Si O Si O O O O Si O Si Si O O O Si O O O O O Si O O O O O O O Si O Si O Si O O Si Si Si Si O O O Hf O O Hf Hf O O O O O O O O O O O O Hf O O O Hf O Hf O O O O O O Hf O Hf O O Hf Hf Hf O O Hf O O O Hf Hf O O O O Hf O Hf Hf O Hf O Hf O Hf O O Hf Hf O O O Hf O O O Hf Pm O O O O Pm O O O Zr Zr", "tags": "01100111000100001100110111110001100100111000001010010110000111100011001111121122222111212221111211212221112211212222112211212122112221122211121211111111111", "positions_angstrom": [[9.02, 7.674, 6.104], [8.841, 7.071, 11.863], [3.229, 7.441, 10.686], [6.569, 7.898, 8.714], [5.704, 0.952, 7.756], [4.452, 9.618, 11.667], [9.782, 5.734, 12.337], [2.379, 1.965, 9.612], [7.184, 9.766, 6.166], [5.627, 4.313, 5.538], [6.888, 3.154, 7.423], [1.232, 3.748, 11.487], [9.786, 10.264, 6.064], [10.114, 6.482, 6.442], [3.222, 9.884, 6.384], [6.782, 3.162, 5.794], [9.223, 8.303, 12.747], [2.052, 8.717, 12.664], [4.653, 4.762, 6.804], [9.652, 3.538, 6.079], [5.658, 6.154, 10.418], [0.944, 6.265, 10.592], [3.261, 10.345, 7.936], [5.748, 2.618, 9.839], [5.984, 5.8, 11.948], [2.371, 6.363, 9.84], [2.163, 9.88, 10.263], [2.05, 8.114, 14.195], [9.175, 4.836, 8.701], [6.327, 1.685, 5.304], [5.993, 0.391, 6.232], [7.302, 9.76, 10.446], [3.019, 8.938, 11.342], [0.166, 2.249, 5.937], [3.303, 5.57, 6.379], [2.299, 6.816, 17.484], [5.41, 5.811, 7.77], [2.508, 6.942, 6.796], [3.386, 8.843, 14.853], [5.305, 2.927, 11.383], [7.848, 8.655, 9.429], [2.224, 7.022, 8.389], [3.272, 8.268, 6.304], [9.987, 6.098, 8.034], [8.67, 9.215, 6.595], [1.891, 0.118, 5.763], [8.678, 7.515, 10.316], [4.352, 3.371, 7.64], [8.154, 0.805, 12.822], [10.084, 5.055, 5.632], [0.534, 0.724, 6.466], [9.693, 4.331, 10.121], [1.067, 7.062, 6.085], [0.642, 8.259, 15.01], [6.115, 4.181, 12.01], [8.748, 9.251, 8.216], [8.274, 3.358, 5.223], [9.363, 3.619, 7.662], [5.638, 2.512, 8.229], [3.734, 3.198, 11.477], [8.453, 1.829, 14.047], [4.943, 6.403, 12.987], [0.199, 4.972, 11.199], [4.597, 10.316, 5.664], [0.81, 0.624, 8.096], [6.348, 6.304, 8.969], [2.492, 3.353, 10.475], [3.827, 7.171, 17.921], [2.168, 0.381, 8.986], [7.698, 5.417, 8.964], [7.446, 6.369, 12.424], [2.8, 4.773, 9.67], [4.247, 5.93, 14.75], [6.942, 8.542, 19.047], [7.026, 0.81, 18.44], [2.029, 0.732, 22.345], [0.491, 7.937, 17.324], [0.265, 3.682, 19.142], [3.778, 7.131, 22.776], [3.778, 9.938, 22.717], [7.277, 9.94, 22.725], [7.28, 1.882, 22.775], [3.778, 4.689, 22.722], [4.351, 1.372, 15.662], [10.394, 0.728, 18.726], [4.035, 5.874, 18.889], [9.018, 4.735, 20.769], [1.781, 9.383, 17.039], [9.027, 7.457, 20.961], [9.028, 0.735, 22.347], [5.527, 9.983, 20.763], [5.6, 1.724, 12.396], [6.269, 9.585, 13.895], [5.577, 10.059, 18.689], [0.55, 8.712, 19.147], [2.029, 5.983, 22.349], [7.678, 7.205, 15.238], [4.844, 6.875, 16.65], [9.017, 9.984, 20.763], [3.996, 8.5, 18.846], [7.276, 4.691, 22.73], [5.527, 4.735, 20.768], [5.53, 0.734, 22.349], [7.224, 5.824, 18.08], [5.637, 4.564, 18.672], [5.317, 3.462, 17.011], [3.778, 1.879, 22.775], [0.279, 3.32, 21.249], [3.484, 2.345, 17.404], [1.864, 5.055, 18.67], [2.026, 4.731, 20.767], [8.9, 3.411, 13.949], [3.78, 8.569, 21.246], [2.029, 2.204, 20.957], [5.528, 7.456, 20.964], [2.026, 9.98, 20.762], [4.891, 9.986, 15.206], [9.073, 4.718, 18.313], [0.276, 9.939, 22.715], [0.279, 7.131, 22.775], [9.684, 1.13, 14.894], [9.038, 8.462, 17.029], [0.279, 8.568, 21.245], [7.376, 3.477, 19.191], [7.278, 3.325, 21.252], [1.698, 10.457, 18.61], [7.28, 7.133, 22.777], [3.779, 3.32, 21.249], [0.092, 6.086, 18.373], [8.73, 1.606, 18.854], [0.28, 1.88, 22.774], [9.027, 5.985, 22.352], [5.531, 2.207, 20.963], [3.834, 3.403, 19.146], [7.216, 7.685, 17.197], [5.529, 5.984, 22.353], [9.028, 2.208, 20.961], [0.277, 4.689, 22.72], [3.814, 0.665, 18.521], [5.56, 3.011, 15.073], [6.45, 4.818, 14.896], [2.028, 7.454, 20.959], [2.259, 4.037, 17.047], [7.278, 8.574, 21.249], [0.316, 2.918, 15.895], [9.044, 2.875, 17.37], [2.45, 6.536, 14.3], [3.911, 4.042, 14.562], [1.736, 1.525, 17.122], [8.982, 9.33, 14.651], [5.914, 9.328, 16.752], [9.368, 5.097, 16.216], [7.092, 1.774, 14.959], [8.294, 5.385, 14.571], [6.358, 10.395, 12.067]]}, "structure_after_r2SCAN": {"cell_angstrom": [10.5, 10.5, 28.0], "elements": "O Si O O O O O O O O O O O Si Si Si O O Si Si O O O O Si Si O Si Si O Si O Si O O O O Si O Si Si O O O Si O O O O O Si O O O O O O O Si O Si O Si O O Si Si Si Si O O O Hf O O Hf Hf O O O O O O O O O O O O Hf O O O Hf O Hf O O O O O O Hf O Hf O O Hf Hf Hf O O Hf O O O Hf Hf O O O O Hf O Hf Hf O Hf O Hf O Hf O O Hf Hf O O O Hf O O O Hf Pm O O O O Pm O O O Zr Zr", "tags": "01100111000100001100110111110001100100111000001010010110000111100011001111121122222111212221111211212221112211212222112211212122112221122211121211111111111", "positions_angstrom": [[9.02, 7.674, 6.104], [8.86, 7.069, 11.803], [3.279, 7.492, 10.676], [6.569, 7.898, 8.714], [5.704, 0.952, 7.756], [4.414, 9.627, 11.987], [9.798, 5.702, 12.325], [2.407, 1.979, 9.56], [7.184, 9.766, 6.166], [5.627, 4.313, 5.538], [6.888, 3.154, 7.423], [1.266, 3.729, 11.437], [9.786, 10.264, 6.064], [10.114, 6.482, 6.442], [3.222, 9.884, 6.384], [6.782, 3.162, 5.794], [9.262, 8.316, 12.635], [1.967, 8.662, 12.604], [4.653, 4.762, 6.804], [9.652, 3.538, 6.079], [5.616, 6.158, 10.396], [0.987, 6.271, 10.613], [3.261, 10.345, 7.936], [5.755, 2.515, 9.841], [6.019, 5.762, 11.904], [2.412, 6.394, 9.853], [2.248, 9.927, 10.292], [1.97, 7.753, 13.954], [9.175, 4.836, 8.701], [6.327, 1.685, 5.304], [5.993, 0.391, 6.232], [7.242, 9.745, 10.365], [3.043, 8.963, 11.392], [0.166, 2.249, 5.937], [3.303, 5.57, 6.379], [2.467, 6.324, 16.985], [5.41, 5.811, 7.77], [2.508, 6.942, 6.796], [3.466, 8.125, 14.636], [5.326, 2.902, 11.366], [7.856, 8.633, 9.404], [2.224, 7.022, 8.389], [3.272, 8.268, 6.304], [9.987, 6.098, 8.034], [8.67, 9.215, 6.595], [1.891, 0.118, 5.763], [8.718, 7.513, 10.251], [4.352, 3.371, 7.64], [8.297, 0.878, 12.404], [10.084, 5.055, 5.632], [0.534, 0.724, 6.466], [9.717, 4.352, 10.115], [1.067, 7.062, 6.085], [0.607, 7.89, 14.828], [6.196, 4.153, 11.871], [8.748, 9.251, 8.216], [8.274, 3.358, 5.223], [9.363, 3.619, 7.662], [5.638, 2.512, 8.229], [3.761, 3.172, 11.438], [8.735, 1.605, 13.786], [5.005, 6.27, 13.017], [0.247, 4.961, 11.188], [4.597, 10.316, 5.664], [0.81, 0.624, 8.096], [6.348, 6.304, 8.969], [2.526, 3.36, 10.433], [3.927, 6.746, 17.607], [2.168, 0.381, 8.986], [7.698, 5.417, 8.964], [7.474, 6.352, 12.274], [2.849, 4.804, 9.67], [3.97, 5.743, 14.579], [7.005, 8.134, 18.68], [7.137, 0.372, 18.011], [2.134, 0.317, 21.964], [0.56, 7.449, 17.047], [0.404, 3.21, 18.748], [3.884, 6.716, 22.396], [3.883, 9.523, 22.337], [7.382, 9.525, 22.344], [7.385, 1.466, 22.395], [3.884, 4.273, 22.342], [4.557, 0.896, 15.259], [10.441, 0.307, 18.116], [4.099, 5.457, 18.586], [9.124, 4.32, 20.388], [1.929, 8.869, 16.74], [9.133, 7.041, 20.58], [9.133, 0.319, 21.967], [5.632, 9.568, 20.383], [5.632, 1.771, 12.486], [6.589, 9.379, 13.709], [5.662, 9.655, 18.298], [0.627, 8.335, 18.8], [2.134, 5.568, 21.969], [7.845, 6.862, 14.962], [5.018, 6.408, 16.404], [9.123, 9.569, 20.382], [4.07, 8.079, 18.519], [7.382, 4.276, 22.35], [5.633, 4.32, 20.387], [5.635, 0.318, 21.968], [7.355, 5.407, 17.754], [5.754, 4.148, 18.275], [5.453, 3.023, 16.652], [3.884, 1.464, 22.394], [0.385, 2.904, 20.868], [3.65, 1.898, 16.984], [2.052, 4.57, 18.293], [2.132, 4.315, 20.386], [9.377, 3.114, 13.778], [3.886, 8.153, 20.866], [2.135, 1.789, 20.577], [5.634, 7.041, 20.583], [2.131, 9.564, 20.381], [4.928, 9.504, 14.755], [9.22, 4.349, 18.015], [0.382, 9.523, 22.334], [0.385, 6.716, 22.394], [9.873, 0.718, 14.573], [9.116, 8.045, 16.797], [0.384, 8.153, 20.864], [7.459, 3.061, 18.83], [7.384, 2.909, 20.871], [1.788, 10.046, 18.205], [7.385, 6.717, 22.397], [3.885, 2.905, 20.868], [0.305, 5.675, 18.184], [8.813, 1.196, 18.472], [0.386, 1.464, 22.393], [9.133, 5.57, 21.972], [5.636, 1.791, 20.582], [3.901, 2.995, 18.745], [7.259, 7.24, 16.868], [5.635, 5.569, 21.972], [9.134, 1.793, 20.58], [0.383, 4.274, 22.34], [3.921, 0.262, 18.17], [5.77, 2.679, 14.655], [6.931, 4.275, 14.607], [2.134, 7.038, 20.579], [2.363, 3.561, 16.635], [7.384, 8.158, 20.868], [0.416, 2.458, 15.743], [9.097, 2.536, 17.034], [2.207, 6.144, 13.788], [4.132, 3.849, 14.342], [1.929, 1.026, 16.667], [9.057, 9.036, 14.644], [5.906, 8.892, 16.355], [9.689, 4.825, 16.013], [7.384, 1.517, 14.692], [8.635, 5.08, 14.335], [6.542, 10.449, 12.031]]}, "notes_on_the_results": {"known_limit": "Where our DFT code holds a lanthanide's 4f shell in the core, it uses pslibrary's PAW files with an added f projector. That projector was set by agreement with VASP, so a repeat in VASP isn't wholly independent. "}, "run_times": ["melt and quench of 2 cells with the learned potential PET-MAD, 64 runs (155 atoms): 2,363 to 4,359 s each on 4 vCPUs (AMD EPYC, Intel Xeon).", "r²SCAN relaxation in our DFT code, 127 runs (155 atoms): 109 to 729 s each on 16 vCPUs (AMD EPYC, Intel Xeon).", "HSE06 single point in our DFT code, 4 runs (155 atoms): 402 to 594 s each on 16 vCPUs (AMD EPYC)."]}